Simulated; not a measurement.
{"formula": "BaIn2O4", "space_group": "P2_1/c", "property": "an insulator's quasiparticle gap, as photoemission measures it", "method": {"name": "G₀W₀, starting from the crystal as relaxed in r²SCAN", "program": "dft", "settings": {"start": "r²SCAN"}, "as_run": ["G₀W₀ from r²SCAN, by the DFT code, on the structure that r²SCAN relaxed in the DFT code, with the screening's full dependence on frequency and without spin–orbit coupling or phonons."], "by_quantity": ["band gap, least direct gap: G₀W₀ from r²SCAN"], "in_general": "One step of many-body perturbation theory corrects a starting functional's band edges for screened exchange and correlation. Excitons, phonons and spin–orbit coupling, which usually lower absorption edges, are left out. Started from r²SCAN it averaged 0.1 eV above 24 simple solids' measured gaps, and started from HSE06 0.3, scattering by 0.2. From r²SCAN, shallow filled d levels left gaps too narrow, by 1.4 eV in CuCl and 0.5 in ZnO, probably partly because our basis is incomplete. The DFT code calculates the quasiparticle levels. Our own scripts extrapolate them in plane waves and k-points, interpolate the corrections onto the crystal's denser bands, and for heavy atoms may estimate spin–orbit coupling from its effect in r²SCAN."}, "notes": ["G₀W₀ from r²SCAN, by the DFT code, on the structure that r²SCAN relaxed in the DFT code, with the screening's full dependence on frequency and without spin–orbit coupling or phonons."], "caution": "Some of these results are doubtful; see the notes after them.", "structure": {"cell": {"a": 10.424, "b": 5.847, "c": 14.478, "beta": 110.06}, "sites": [["Ba", "4e", 0.0799, 0.2438, 0.4384], ["Ba", "4e", 0.2461, 0.7436, 0.3092], ["In", "4e", 0.0821, 0.2433, 0.1864], ["In", "4e", 0.2729, 0.7496, 0.5701], ["In", "4e", 0.3784, 0.2457, 0.6929], ["In", "4e", 0.4445, 0.2462, 0.4462], ["O", "4e", 0.0089, 0.0175, 0.2677], ["O", "4e", 0.0914, 0.6948, 0.4463], ["O", "4e", 0.1881, 0.0419, 0.6149], ["O", "4e", 0.2155, 0.5069, 0.6543], ["O", "4e", 0.2833, 0.2025, 0.8168], ["O", "4e", 0.367, 0.5755, 0.9803], ["O", "4e", 0.419, 0.0523, 0.065], ["O", "4e", 0.4614, 0.5958, 0.1917]], "relaxed_in": "r²SCAN", "starting_structure": "a calculated one from the Materials Project"}, "values": {"band_gap_by_G₀W₀_from_r²SCAN_in_eV": 3.09, "least_direct_gap_by_G₀W₀_from_r²SCAN_in_eV": 3.09, "excess_of_the_least_direct_gap_over_the_band_gap_by_G₀W₀_from_r²SCAN_in_eV": 0}, "notes_on_the_results": {"notes": ["Band gap by G₀W₀: 3.09 eV, direct, at Γ. Other k-points, in another valley or along a flat band, lie so near an edge in energy that whether the gap is direct is too close to tell. Taken at face value, the valence band is about as high at the zone-boundary point k = (0.5, 0, 0) as at Γ. Here k is in the reciprocal axes of the conventional cell.", "In r²SCAN, G₀W₀'s two edge states lie 1.87 eV apart. With bare exact exchange in place of r²SCAN's exchange and correlation they would lie 10.1 eV apart, so screening takes back 7.0 eV. The quasiparticles' weights Z are 0.77 at the top and 0.83 at the bottom.", "Convergence: 9 k-points, with the screening and the empty bands cut off at 100 eV, give an unconverged 2.71 eV. Extrapolating the mesh, from 4 and 9 points, changes that by −0.01 eV. Extrapolating the basis, by runs with harder PAW files and cutoffs of up to 260 eV on a coarser mesh, and by a remainder that is fitted to higher cutoffs in small cells, changes it by +0.39 eV. An edge lies between the mesh's points, where the correction is interpolated. The numerical error is about ±0.08 eV, mostly from the basis.", "Spin–orbit coupling changes r²SCAN's gap by under 0.02 eV."], "on_the_method": {"caveats": ["An edge lies between the mesh's points, where the correction is interpolated. The numerical error is about ±0.08 eV, mostly from the basis."], "uncertainty_of_the_calculation": {"band gap": "0.08 eV"}}}, "run_times": {"this_calculation": ["G₀W₀@r²SCAN quasiparticle energies with their ground state, 3 runs (56 atoms): from 72 s (4 k-points, 2,122 bands, 100 eV screening cutoff) to 95 s (2 k-points, 2,122 bands, 100 eV screening cutoff) on 16 vCPUs, summing to 4.0 min.", "G₀W₀@r²SCAN quasiparticle energies with their ground state, 3 runs (56 atoms): from 1.7 min (9 k-points, 2,122 bands, 100 eV screening cutoff) to 9.7 min (2 k-points, 8,194 bands, 260 eV screening cutoff) on 60 vCPUs (AMD EPYC), summing to 17 min.", "r²SCAN single point with band energies (56 atoms, 12 k-points, bands at 4 k-points): 11 s on 16 vCPUs (AMD EPYC).", "r²SCAN+SOC single point with band energies (56 atoms, 12 k-points, with a search for the band edges over many further k-points): 1.9 min on 16 vCPUs (Intel Xeon).", "Together these used 19 vCPU-hours."]}}